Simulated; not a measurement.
{"material": "amorphous Ge₄₅Te₃₉Se₁₆", "nominal_atomic_percent": {"Ge": 45.0, "Se": 16.0, "Te": 39.0}, "how_its_cells_were_made": "A learned potential (a NEP) cooled 6 melts of about 100 atoms (starting temperature 1200 K) at 0.7 to 2.1 K/ps, under 0.3 GPa, and another, PET-MAD, annealed them. VASP, in r²SCAN+rVV10 without spin, then relaxed each glass's atoms and volume at 0 K. The melts were cooled under a load, which was chosen to bring six trial glasses near their measured densities. So fast a quench leaves more disorder than a real glass has, and the composition may really crystallise or unmix.", "remarks": ["Some of these results are doubtful; see the notes after them."], "cell": "Number 4 of 5. One cell's values scatter about the glass's.", "atoms_in_the_cell": {"Ge": 45, "Se": 16, "Te": 39}, "structure": {"method": "A learned potential's quench, last relaxed in r²SCAN+rVV10 by our DFT code.", "cubic_cell_side_angstrom": 14.393, "positions_angstrom": {"Ge": [[10.14, 2.71, 13.68], [4.46, 7.46, 4.78], [3.14, 2.07, 6.05], [14.34, 7.61, 10.28], [9.49, 5.92, 7.86], [12.35, 1.28, 13.68], [8.36, 1.12, 6.12], [11.47, 10.79, 7.98], [5.67, 11.16, 10.09], [2.1, 0.84, 9.58], [13.92, 11.68, 5.28], [7.23, 13.03, 3.27], [8.91, 9.28, 2.03], [5.57, 2.05, 11.62], [2.63, 4.17, 11.45], [13.08, 8.85, 13.45], [4.34, 3.43, 8.04], [8.25, 1.84, 2.09], [1.83, 6.03, 13.15], [3.63, 8.81, 8.36], [1.02, 6.91, 5.98], [9.99, 3.51, 8.36], [4.66, 0.82, 4.47], [12.43, 5.05, 5.13], [14.14, 0.81, 5.91], [6.19, 2.43, 3.35], [2.29, 10.08, 12.49], [0.19, 10.64, 1.97], [6.6, 10.59, 13.21], [12.88, 7.88, 8.2], [8.13, 8.77, 9.96], [5.74, 4.09, 0.13], [7.48, 8.9, 6.17], [0.46, 0.58, 2.15], [12.02, 0.67, 7.34], [2.06, 1.68, 0.14], [14.22, 12.83, 0.81], [5.12, 8.03, 1.28], [7.81, 5.49, 0.61], [7.33, 7.38, 2.14], [12.84, 9.16, 3.05], [8.93, 13.08, 9.58], [13.54, 4.14, 0.42], [11.91, 12.89, 11.96], [12.35, 1.1, 9.78]], "Se": [[5.87, 9.09, 11.37], [11.01, 8.02, 2.02], [13.32, 13.76, 4.13], [13.78, 5.62, 7.27], [10.91, 2.61, 6.3], [7.18, 3.18, 5.4], [3.15, 5.79, 5.99], [3.29, 7.63, 2.75], [7.35, 10.81, 8.44], [12.05, 10.23, 5.0], [1.41, 10.79, 4.03], [14.06, 2.8, 12.8], [10.42, 0.29, 11.11], [3.04, 1.83, 12.21], [12.77, 1.94, 1.68], [5.07, 4.35, 2.53]], "Te": [[4.91, 9.78, 5.79], [3.54, 13.55, 2.79], [1.25, 9.18, 7.15], [4.55, 0.74, 0.77], [14.17, 6.86, 3.62], [13.36, 6.31, 12.41], [4.87, 10.58, 0.74], [9.53, 0.18, 3.58], [1.97, 14.18, 6.91], [6.96, 6.6, 4.6], [8.05, 1.89, 9.03], [4.8, 0.88, 9.09], [10.21, 13.08, 7.01], [2.49, 7.18, 10.39], [6.48, 12.87, 11.9], [14.24, 10.09, 11.24], [8.34, 0.79, 14.13], [1.68, 12.63, 13.38], [10.59, 10.98, 10.64], [12.06, 3.65, 10.02], [8.63, 4.1, 11.94], [1.19, 8.8, 0.35], [7.03, 6.8, 8.29], [13.88, 12.13, 7.93], [10.35, 6.76, 5.56], [14.24, 13.97, 11.0], [9.05, 10.07, 13.88], [1.79, 4.26, 1.04], [11.75, 12.24, 0.12], [4.81, 6.5, 13.57], [1.72, 3.5, 8.98], [9.76, 4.03, 1.75], [5.16, 4.6, 10.75], [8.62, 10.83, 4.12], [10.87, 6.96, 9.79], [6.25, 13.58, 5.82], [9.04, 6.63, 12.98], [0.93, 2.83, 4.69], [3.22, 11.37, 9.4]]}}, "density": {"method": "The volume that VASP's r²SCAN+rVV10 gave after the learned potential's quench.", "known_error": "It was about 4% under the measured density in 32 chalcogenide glasses and films.", "g_per_cm3": 5.3}, "thermal_conductivity": {"method": "Calculated by the harmonic theory of Allen and Feldman, in r²SCAN+rVV10 without spin, by our plane-wave PAW DFT code. That relaxed the cell's atoms again at its volume, to 0.003 eV/Å, and found its force constants by perturbation theory, at 300 eV and Γ. They were interpolated to 4×4×4 wavevectors. The long-ranged forces of the Born charges are left out in this cell, and the levels there are smeared by 0.05 eV. A mode's diffusivity sums its couplings to the others by the heat flux, and we gave that sum's delta function a Gaussian's standard deviation of 0.35 meV, which is four spacings of the lower half of the modes. The modes have Bose–Einstein statistics, and the structure is frozen at every temperature. Anharmonicity, the long free paths of sound waves, any electrons' heat and a film's interfaces are left out.", "known_error": "It usually reads low, and it failed its check on changes. For about 35 chalcogenide glasses and films at room temperature, it gave a median of about 0.75 of the measured value, and 0.6 to 1.15 for eight in ten. Most bulk selenides read about 0.7, as did Ge₂Sb₂Te₅, the best-measured film, while one laboratory's films and two Te-rich glasses mostly read high. It followed the changes among bulk Ge–Ga–Se glasses, but among like tellurides it did worse than assuming none. Other temperatures are unchecked, and many such glasses soften or crystallise below 600 K.", "at_300_k_w_per_m_k": 0.154, "along_x_y_and_z_at_300_k_w_per_m_k": [0.15, 0.142, 0.169], "by_temperature_w_per_m_k": {"100 K": 0.142, "150 K": 0.149, "200 K": 0.152, "250 K": 0.153, "300 K": 0.154, "400 K": 0.154, "500 K": 0.155, "600 K": 0.155}, "notes_on_the_results": {"cautions": ["Its response to a field was very uneven, or off by over 10% by the program's estimate, so it was run again without the field."]}}, "notes_on_the_results": {"remarks": ["2 of the 6 melts showed Bragg peaks at first, and ended amorphous only when cooled again, faster.", "1 of the 6 melts ended with crystallites or stacked layers, and is left out."]}, "run_times": ["r²SCAN+rVV10 relaxation, perturbation theory with a field and Allen–Feldman sums in our DFT code (100 atoms): 1,104 s on 16 vCPUs (AMD EPYC).", "r²SCAN+rVV10 relaxation, perturbation theory and Allen–Feldman sums in our DFT code (100 atoms): 1,051 s on 16 vCPUs (AMD EPYC)."]}